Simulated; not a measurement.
{"conductor": "CoSi2 (fluorite)", "boundary": "Σ9 (221)[1-10] symmetric tilt boundary", "disorientation_deg": 38.9, "guest": "H as an interstitial", "series": ["The resistance that guests add to the Σ9 (221)[1-10] symmetric tilt boundary of CoSi2 (fluorite)", "The resistance that H adds to conductors' grain boundaries"], "method": "Landauer transmission at zero bias between two semi-infinite perfect crystals, from plane-wave PAW DFT in our DFT code, in r²SCAN, PBEsol and LAK (the meta-GGA of Lebeda, Aschebrock and Kümmel), all on one structure. The junction's potential comes from a slab of 167 atoms, with about 15 Å or more of each crystal, k-points that span 38 Å or more, a Gaussian smearing of 0.1 eV and no search for lower electronic states. Each crystal's potential comes from a bulk run of its own. The plane waves fade out smoothly around 510 eV in r²SCAN, 480 eV in PBEsol and 570 eV in LAK. The conductance per area, G, is averaged over the electrons' energies at 300 K, with the atoms at rest, and is summed over 485 inequivalent k-points in r²SCAN, which the program refined. With G₁ and G₂ the perfect crystals' ballistic conductances, the specific resistance is 1/G − (1/G₁ + 1/G₂)/2, a formula that takes the arriving electrons' directions to be randomised. 1 fΩ m² is 10⁻¹⁵ Ω m². Those sizes and methods are of the cell with 2.36 guests per nm². The clean boundary has the same cutoffs, in its own repeat.", "structure_found_by": "The clean boundary is flat, ordered and at 0 K. 718 trials on interatomic potentials, ranked by the learned potential PET-MAD, proposed its forms, at the crystal's own composition. r²SCAN relaxed the best in a periodic bicrystal, whose boundaries are about 12 Å apart, and this is the lowest that ended soundly, or the simplest that ties with it. It was then set between two perfect crystals at r²SCAN's lattice, which were held at the offset of that bicrystal's grains, and r²SCAN relaxed the 19 Å between them again, in a slab with about 7 Å or more of each. At 0.79 guests per nm², a learned potential proposed the guest's sites, r²SCAN relaxed 7 of them, and the lowest sound one was taken. Each denser cell starts from that site in a smaller repeat, with no new search, so it needn't be the lowest form at its coverage, and whether it would form wasn't calculated. Every cell was relaxed as a bicrystal with guests at one of its two boundaries, whose grains could part and slide, and then between perfect crystals as the clean one was. The guests are an ordered array, and not a random one. The dilute guest had no moment over 0.1 μB, so no cell has spin.", "tests": "On 15 ordered grain boundaries in 11 conductors, 25 Å of each crystal in the slab changed the resistance by at most 0.5%. Relaxing a region about 10 Å thicker around each of those boundaries changed its resistance by at most 2%. As a second code, SIESTA with TBtrans repeated 200 of our smaller ordered boundaries in PBEsol, on the same structures and by the same formula. Of those, 95 had a guest, and 183 were drawn at random. It gave no result on 2 more. Our DFT code's whole resistance differed from SIESTA's by a median 1.3%, and by at most 20%. In seven null tests, in which the guest was the host's own atom in a shaken supercell, the resistance came within 1.5% of the clean boundary's, and our margin for a real change is twice that. Without the refined run, what the guests add in the main method moved by a median 0.2% of the clean boundary's resistance, and by at most 3%, in 51 cells of 19 cases. A null test at copper's coherent twin was then 3.6% off, so without that run the margin is 7% at a boundary that reflects under a tenth.", "lab_check": "We found no usable measurement of what a known amount of an impurity adds to a boundary's resistance. On elemental metals' clean boundaries this method missed its lab check, as in earlier studies, since real polycrystals resisted up to several times as much.", "the_dilute_site": {"about": "In r²SCAN, PBEsol and RPBE, on r²SCAN's structures, scaled to each method's lattice, at a fixed length and at 0 K. A negative energy favours the boundary over the guest's lowest such site in the bulk. In 20 tests, twice the area moved such an energy by about 0.04 eV on average (3 to 6% of the mean size), and by 0.2 eV at most. The lab check above isn't of these energies.", "sort": "an added atom", "distance_from_the_boundary's_plane_A": 0.62, "segregation_energy_eV": {"r²SCAN": -0.69, "PBEsol": -0.67, "RPBE": -0.63}}, "by_coverage": [{"guests_per_nm2": 0.79, "guests'_spacing_along_their_rows_and_between_those_A": [11.3, 11.2], "doubts": ["Some of these results are doubtful; see the notes after them."], "results": {"r²SCAN": {"specific_resistance_fOhm_m2": 2.0, "conductance_per_fOhm_m2": 0.3094, "perfect_crystal's_ballistic_conductance_per_fOhm_m2": 0.813, "percent_of_channels_reflected": 61.9, "program's_estimate_of_the_k_sum's_error_in_the_conductance_percent": 0.7}, "PBEsol": {"specific_resistance_fOhm_m2": 1.91, "conductance_per_fOhm_m2": 0.3195, "perfect_crystal's_ballistic_conductance_per_fOhm_m2": 0.82, "percent_of_channels_reflected": 61.0, "program's_estimate_of_the_k_sum's_error_in_the_conductance_percent": 0.7}, "LAK": {"specific_resistance_fOhm_m2": 2.07, "conductance_per_fOhm_m2": 0.3018, "perfect_crystal's_ballistic_conductance_per_fOhm_m2": 0.806, "percent_of_channels_reflected": 62.6, "program's_estimate_of_the_k_sum's_error_in_the_conductance_percent": 0.8}}, "clean_boundary's_specific_resistance_fOhm_m2": {"r²SCAN": 1.98, "PBEsol": 1.9, "LAK": 2.05}, "added_resistance_fOhm_m2": {"r²SCAN": 0.02, "PBEsol": 0.02, "LAK": 0.02}, "added_as_percent_of_the_clean": {"r²SCAN": 1, "PBEsol": 1, "LAK": 1}, "agreement": "The change is within our margin of 3% in every method.", "in_r²SCAN": {"guest's_neighbours_within_1.25_times_its_shortest_bonds_A": {"Co": [1.58, 1.66]}, "widening_over_the_clean_boundary_A": 0.0, "grains'_slide_from_the_start_A": 0.01, "largest_change_in_a_distance_under_3.5_A_from_the_start_A": 0.01, "guest's_Bader_charge_e": -0.21}, "notes_on_the_results": {"doubts": ["In r²SCAN and PBEsol and LAK this cell or the clean one lacks the second, refined self-consistent run, so their difference is less sure."]}}, {"guests_per_nm2": 2.36, "guests'_spacing_along_their_rows_and_between_those_A": [3.8, 11.3], "doubts": ["Some of these results are doubtful; see the notes after them."], "results": {"r²SCAN": {"specific_resistance_fOhm_m2": 2.13, "conductance_per_fOhm_m2": 0.2977, "perfect_crystal's_ballistic_conductance_per_fOhm_m2": 0.812, "percent_of_channels_reflected": 63.3, "program's_estimate_of_the_k_sum's_error_in_the_conductance_percent": 0.7}, "PBEsol": {"specific_resistance_fOhm_m2": 2.03, "conductance_per_fOhm_m2": 0.3079, "perfect_crystal's_ballistic_conductance_per_fOhm_m2": 0.82, "percent_of_channels_reflected": 62.4, "program's_estimate_of_the_k_sum's_error_in_the_conductance_percent": 0.7}, "LAK": {"specific_resistance_fOhm_m2": 2.21, "conductance_per_fOhm_m2": 0.2902, "perfect_crystal's_ballistic_conductance_per_fOhm_m2": 0.806, "percent_of_channels_reflected": 64.0, "program's_estimate_of_the_k_sum's_error_in_the_conductance_percent": 0.7}}, "clean_boundary's_specific_resistance_fOhm_m2": {"r²SCAN": 1.98, "PBEsol": 1.9, "LAK": 2.05}, "added_resistance_fOhm_m2": {"r²SCAN": 0.14, "PBEsol": 0.13, "LAK": 0.15}, "added_as_percent_of_the_clean": {"r²SCAN": 7, "PBEsol": 7, "LAK": 7}, "agreement": "All 3 methods with a value have it raise the resistance, by 7%.", "in_r²SCAN": {"guest's_neighbours_within_1.25_times_its_shortest_bonds_A": {"Co": [1.63, 1.65], "Si": [1.94, 2.0]}, "widening_over_the_clean_boundary_A": 0.02, "grains'_slide_from_the_start_A": 0.33, "largest_change_in_a_distance_under_3.5_A_from_the_start_A": 0.39, "guest's_Bader_charge_e": -0.26}, "notes_on_the_results": {"doubts": ["In r²SCAN and PBEsol and LAK this cell or the clean one lacks the second, refined self-consistent run, so their difference is less sure."]}}], "the_boundary": {"about": "In r²SCAN, for the clean boundary in the periodic bicrystal. A bond joins unlike atoms within 2.88 Å. An atom is disturbed if its neighbours lie, as a root mean square, over a tenth of the shortest bond from their places in either grain.", "lattice_constants_A": [5.316, 5.316, 5.316], "energy_J_m2": 0.974, "excess_volume_A3_per_A2": 0.09, "repeat's_area_A2": 42.4, "the_boundary's_plane_is": "a glide plane", "disturbed_atoms_per_nm2": 51.9, "net_bonds_missing_per_nm2": 9.4, "shortest_distances_A": {"bicrystal": {"Co–Co": 2.78, "Co–Si": 2.17, "Si–Si": 2.36}, "bulk": {"Co–Co": 3.76, "Co–Si": 2.3, "Si–Si": 2.66}}}, "structure_at_2.36_guests_per_nm2": {"guest's_place_among_the_atoms_between_counted_from_0": 34, "repeat_in_the_plane_A": [[3.7587, 0.0, 0.0], [0.0, 11.276, 0.0]], "lower_crystal": {"fills_the_heights_below_A": 2.934, "vectors_A": [[-3.7587, 0.0, 0.0], [0.0, -11.276, 0.0], [1.8793, 3.1322, 0.8859]], "atoms_A": [["Co", 0.966, 1.876, -0.388], ["Si", 0.966, 1.25, 1.827], ["Si", 0.966, -0.003, 6.256]]}, "atoms_between_A": [["Co", 0.965, 3.134, 3.156], ["Si", 2.843, 1.882, 3.589], ["Si", 0.961, 7.512, 3.606], ["Co", 2.84, 6.26, 4.042], ["Si", 0.961, 5.008, 4.501], ["Si", 2.838, 10.651, 4.491], ["Co", 0.958, 9.395, 4.922], ["Si", 2.837, 8.135, 5.383], ["Si", 0.957, 2.521, 5.376], ["Co", 2.837, 1.27, 5.804], ["Si", 0.957, 0.008, 6.241], ["Si", 2.834, 5.634, 6.254], ["Co", 0.954, 4.389, 6.736], ["Si", 0.953, 8.757, 7.127], ["Si", 2.831, 3.122, 7.165], ["Co", 2.83, 7.494, 7.61], ["Si", 2.832, 0.64, 8.012], ["Si", 0.947, 6.244, 8.091], ["Co", 0.952, 10.653, 8.441], ["Si", 2.829, 9.412, 8.876], ["Si", 0.938, 3.765, 8.926], ["Co", 2.828, 2.496, 9.411], ["Si", 2.822, 6.904, 9.778], ["Si", 0.953, 1.249, 9.785], ["Co", 0.929, 5.611, 10.419], ["Si", 2.802, 4.361, 10.545], ["Si", 0.951, 10.055, 10.612], ["Co", 2.833, 8.807, 11.125], ["Si", 0.949, 7.664, 11.369], ["Si", 2.872, 1.971, 11.679], ["Co", 0.953, 0.641, 11.98], ["Si", 2.793, 10.711, 12.235], ["Si", 3.256, 5.191, 12.71], ["Co", 1.35, 6.386, 13.089], ["H", 0.702, 10.892, 13.217], ["Si", 3.19, 7.676, 13.388], ["Si", 1.281, 2.112, 13.601], ["Co", 3.16, 3.249, 13.832], ["Si", 1.292, 4.502, 14.365], ["Si", 3.189, 10.088, 14.539], ["Co", 1.333, 0.083, 14.663], ["Si", 3.182, 1.38, 15.248], ["Si", 1.31, 6.972, 15.257], ["Co", 3.192, 8.219, 15.65], ["Si", 3.179, 3.848, 16.106], ["Si", 1.314, 9.478, 16.134], ["Co", 1.298, 5.079, 16.57], ["Si", 1.305, 0.701, 16.964], ["Si", 3.178, 6.344, 17.015], ["Co", 3.185, 1.951, 17.422], ["Si", 3.18, 8.844, 17.889], ["Si", 1.303, 3.208, 17.902], ["Co", 1.299, 10.114, 18.311], ["Si", 3.178, 0.087, 18.782], ["Si", 1.297, 5.72, 18.777], ["Co", 3.176, 6.981, 19.224], ["Si", 1.297, 8.235, 19.659], ["Si", 3.175, 2.582, 19.649], ["Co", 1.295, 3.84, 20.111], ["Si", 3.174, 5.094, 20.543], ["Si", 1.292, 10.73, 20.541], ["Co", 3.171, 0.707, 20.993], ["Si", 1.292, 1.958, 21.428], ["Si", 3.169, 7.6, 21.442], ["Co", 1.288, 8.852, 21.877]], "upper_crystal": {"fills_the_heights_above_A": 22.1, "vectors_A": [[3.7587, 0.0, 0.0], [0.0, 11.276, 0.0], [-1.8793, -3.1322, 0.8859]], "atoms_A": [["Co", 3.166, 9.476, 12.133], ["Si", 3.166, 10.102, 14.348], ["Si", 3.166, 11.355, 18.778]]}}, "run_times": ["r²SCAN relaxation between two leads, in our DFT code (112 atoms): 14 s on one H200.", "r²SCAN relaxation of a bicrystal and its third vector, in our DFT code, 4 runs (84 to 253 atoms): 21 to 551 s each on 32 vCPUs (AMD EPYC, AMD EPYC 9755, Intel Xeon).", "r²SCAN relaxation between two leads, in our DFT code, 2 runs (113 to 337 atoms): 185 to 1,262 s each on 32 vCPUs (AMD EPYC 9755).", "r²SCAN transmission in our DFT code (499 atoms): 753 s on one H100.", "PBEsol transmission in our DFT code (499 atoms): 792 s on one H100.", "LAK transmission in our DFT code (499 atoms): 2,528 s on one H100.", "r²SCAN transmission in our DFT code, 2 runs (166 to 167 atoms): 601 to 2,627 s each on 32 vCPUs (AMD EPYC, AMD EPYC 9755).", "PBEsol transmission in our DFT code, 2 runs (166 to 167 atoms): 1,204 to 2,531 s each on 32 vCPUs (AMD EPYC 9755, Intel Xeon).", "LAK transmission in our DFT code, 2 runs (166 to 167 atoms): 1,229 to 2,454 s each on 32 vCPUs (AMD EPYC 9755)."]}